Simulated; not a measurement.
{"formula": "Ge3As2Se6", "space_group": "R-3m", "property": "point defect", "of": {"defect": "Se vacancy", "site": ["Se", "6c", 0, 0, 0.1919]}, "method": {"name": "r²SCAN+rVV10 supercell at one k-point, searched from several starting structures in PBEsol, corrected for its size, and set against HSE06's band edges", "program": "VASP 6.6.1, with our DFT code for the band edges and the permittivity, and pydefect 0.10.1 for the correction", "known_error": "Seven anion vacancies' levels were 0.6 eV from measured ones on average; formation energies were 0.5 eV off for Schottky and Frenkel pairs, nearly all in halides, and a like calculation of neutral oxygen vacancies was 0.8 eV off."}, "notes": ["Only the nearest neighbours are listed, so longer bonds may be left out."], "caution": "Some of these results are doubtful; see the notes after them.", "structure": {"cell": {"a": 3.868, "c": 57.085}, "sites": [["Ge", "3a", 0, 0, 0], ["Ge", "6c", 0, 0, 0.2751], ["As", "6c", 0, 0, 0.4504], ["Se", "6c", 0, 0, 0.0863], ["Se", "6c", 0, 0, 0.1919], ["Se", "6c", 0, 0, 0.3621]], "relaxed_in": "r²SCAN+rVV10", "starting_structure": "a calculated one from the Alexandria database"}, "values": {"host_band_gap_eV": 0.57, "stable_charges": [2, 0], "further_charges_may_be_stable": true, "transition_levels": [{"charges": "+2/0", "above_valence_band_eV": 0.03, "below_conduction_band_eV": 0.54}], "formation_energy_with_fermi_level_at_valence_band_top_eV": {"+2": 0.33, "+1": 0.56, "0": 0.39}, "formation_energy_with_fermi_level_in_mid_gap_eV": 0.39, "growth_for_these_energies": {"favours_the_defect": "most", "chemical_potentials_from_elements_at_0_K_eV": {"Se": -0.29}, "in_equilibrium_with": ["the phases into which the crystal would decompose, in its place", "elemental As", "solid GeSe₂ from the Materials Project", "solid GeAsSe from the Materials Project"]}, "opposite_growth": {"chemical_potentials_from_elements_at_0_K_eV": {"Se": -0.23}, "in_equilibrium_with": ["the phases into which the crystal would decompose, in its place", "elemental As", "solid As₂Se₃ from the Materials Project"], "adds_to_formation_energy_eV": 0.07}}, "ground_state": {"method": "r²SCAN+rVV10", "program": "our DFT code", "energy_above_hull_meV_per_atom": 112, "magnetic_order": "none"}, "notes_on_the_results": {"notes": ["Charges from +2 to 0 were calculated, in a supercell of 77 atoms whose images lie 10.2 Å apart. There, at one mean-value k-point, away from Γ, VASP relaxed nine defect structures with PBEsol, and then, with r²SCAN+rVV10, the best at each charge that the defect held. A relaxation stops, often at its first step in the second functional, once it is predicted to gain under 4 meV more in the first or 8 meV in the second, and that gain is counted. One that runs out of steps may have up to 50 meV left. The size correction (after Kumagai and Oba) uses a static permittivity taken as 52 to over 200 by axis. In our DFT code's perturbation theory with r²SCAN a polar vibration is imaginary, at 87i cm⁻¹, perhaps only for want of k-points, and that vibration is taken as real and very soft. That functional gives this crystal a direct gap of only 0.44 eV, so the permittivity is a rough one, from a coarse k-mesh that avoids the points of high symmetry. Of three sites it is on the one that is lowest at a charge of +2, by 0.27 and 0.40 eV in PBEsol. Its other charges were started only there, and on another site its levels may differ.", "Aligned by the mean electrostatic potential, HSE06's valence-band top lies 0.02 eV below r²SCAN+rVV10's, and its conduction-band bottom 0.16 eV above r²SCAN+rVV10's, whose gap is 0.40 eV with the supercell's settings. Unless it is said below, a deep level stays put while those edges move, so its depth changes by that edge's shift.", "The level (+2/0) takes more than one electron at once (negative U), and there the charge +1 lies 0.20 eV higher.", "At a charge of +2, its 3 nearest As (at first 2.63 Å away) move by up to 0.4 Å outwards. At a charge of 0, one As atom nearby moves 1.0 Å, and then has 2 Se at 2.43 to 2.46 Å and 1 As at 2.62 Å, while 3 other As atoms move 0.5 to 0.7 Å.", "These energies put the crystal 112 meV per atom above its competing phases of other formulas, so it is taken as level with them, which narrows the chemical potentials' range or fixes them.", "At a charge of +2 the defect can capture an electron from the conduction-band bottom, which frees 0.34 eV. Its luminescence isn't settled, since with the atoms held the charge of +1 didn't stay on the defect, so these numbers are only for information. The atoms then move, by 7.2 amu^½ Å in mass-weighted distance, and give 0.41 eV to phonons, which is more than that, so it gives off no light. By the forces that set off that motion, the phonons' mean energy is 8 meV, and so the Huang–Rhys factor is 49. The two states' parabolas cross 0.00 eV up, which is the classical barrier to capture without light. Any error in HSE06's gap passes into these energies. This capture is at the level (+2/+1), 0.23 eV above the valence-band top and 0.34 eV below the conduction-band bottom. That isn't among the levels above, since the state at a charge of +1 misses being stable by 0.20 eV where it comes nearest. In that state, with one unpaired electron and 51% of the atoms' spin on one As, its 3 nearest As (at first 2.63 Å away) move by up to 0.4 Å outwards and 0.4 Å inwards.", "No run was made at a negative charge, since the search stops where PBEsol shows no level of the defect's own for more electrons, so such a state isn't ruled out. That near the valence-band top, and at so high a charge, (+2/0) may not lie in the gap at all, given the error of the correction for the cell's size. Not every starting structure settled in the search for a distortion that traps an electron at a charge of +2, so a lower state at a charge of +1 may have been missed.", "No growth is in equilibrium with so unstable a crystal. Its own atoms' chemical potentials are on average 0.11 eV higher than those that are used, and one element's may be many times that, which would shift the formation energies, but not the levels.", "The remaining notes are on the crystal's structure and ground state.", "In r²SCAN+rVV10, a gap as narrow as this crystal's is often half the real one, or less."]}, "run_times": {"this_property": ["Our DFT code, r²SCAN single point, 2 runs (11 atoms): 5 s (49 k-points) and 13 s (196 k-points) on 4 vCPUs (AMD EPYC).", "Our DFT code, r²SCAN single point with band energies, 3 runs (11 atoms, 121 k-points): from 9 s (bands at 42 k-points) to 19 s (bands at 65 k-points) on 4 vCPUs (AMD EPYC), summing to 38 s.", "Our DFT code, r²SCAN single point with band energies (11 atoms, 121 k-points, bands at 69 k-points): 5 s on 16 vCPUs (AMD EPYC).", "Our DFT code, HSE06 single point with band energies (11 atoms, 64 k-points, bands at 6 k-points): 2.3 min on 16 vCPUs (AMD EPYC).", "Our DFT code, r²SCAN single point with band energies (11 atoms, 100 k-points, bands at 4 k-points): 9 s on 4 vCPUs (AMD EPYC).", "Our DFT code, r²SCAN DFPT permittivity and Born charges with their ground state (11 atoms, 49 k-points): 4.0 min on 16 vCPUs (AMD EPYC).", "Our DFT code, r²SCAN DFPT Γ-point phonons with their ground state (11 atoms, 49 k-points): 13 min on 16 vCPUs (AMD EPYC).", "pydefect, finite-size charge corrections, 10 runs: 2 to 3 s each on 4 vCPUs (Intel Xeon), summing to 21 s.", "Its runs, timed or not, include those on the perfect crystal, and any on an element, but not those behind its hull of competing phases."]}}